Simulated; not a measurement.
{"formula": "Cs2MnP4O12", "space_group": "P2_1/c", "property": "orbital make-up of the electronic states", "method": {"name": "r²SCAN+U (U = 1.7 eV on Mn), with Löwdin's projections of the states", "program": "our DFT code", "known_error": "In our tests on eleven compounds of Cr to Ni, VASP's U, which acts on other orbitals than our DFT code's, gave the d states 1 to 9 points more of the valence edge, in one made the lowest empty state another band's, and moved the d states' centre up by up to 0.4 eV and the anion's p down by up to 0.6 in the five where those were compared, while another choice of orbitals often changes a share by 10 to 60% of itself."}, "notes": ["Our DFT code projects the states on free atoms' orbitals, made orthogonal by Löwdin's method, and our own script averages over energy, so counts and shares are approximate.", "A shell's centre is the mean energy of the middle 80% of its filled states, over all its element's atoms, and its marks are the means around their 10% and 90% points. Its count includes its share of the bonds, so a formally empty shell has one too.", "Energies are from the valence-band top, and states are counted down to −12 eV, or −17 for Cs 5p. A shell may have gaps between its marks, so its centre is a mean and needn't be a level. Weight in a distant band can pull a mark far out, and the centre too.", "The U lowers the filled states of the shell that it acts on and raises the empty ones, so these figures depend on its size.", "The shares of the highest filled and the lowest empty state are means over any states that are degenerate with them. Those within 0.3 eV can differ, since a flatter band nearby can outweigh that state.", "The empty d shell of Cs isn't projected on, so the other atoms' shares take in part of that weight.", "These states are calculated without spin–orbit coupling, which would split Cs 5p.", "The remaining notes are on the crystal's structure and ground state.", "In our tests on oxides of divalent Mn or Ni, the gap in r²SCAN with a U was mostly too narrow, by up to 1.8 eV.", "r²SCAN+U can choose the wrong magnetic order, or give one to a crystal that really has none."], "caution": "Some of these results are doubtful; see the notes after them.", "structure": {"cell": {"a": 7.996, "b": 13.307, "c": 12.618, "beta": 116.21}, "sites": [["Cs", "4e", 0.0606, 0.1216, 0.1353], ["Cs", "4e", 0.429, 0.1254, 0.8431], ["Mn", "4e", 0.2465, 0.1448, 0.4865], ["P", "4e", 0.0831, 0.5922, 0.9132], ["P", "4e", 0.1088, 0.6876, 0.7034], ["P", "4e", 0.4273, 0.6738, 0.331], ["P", "4e", 0.4466, 0.574, 0.1215], ["O", "4e", 0.0596, 0.2461, 0.3466], ["O", "4e", 0.0867, 0.0155, 0.3828], ["O", "4e", 0.0931, 0.1366, 0.5938], ["O", "4e", 0.1149, 0.5977, 0.6364], ["O", "4e", 0.1536, 0.6619, 0.8378], ["O", "4e", 0.2413, 0.6171, 0.0427], ["O", "4e", 0.2932, 0.7482, 0.229], ["O", "4e", 0.3339, 0.6231, 0.3946], ["O", "4e", 0.392, 0.2274, 0.1004], ["O", "4e", 0.4147, 0.1429, 0.3899], ["O", "4e", 0.4525, 0.0362, 0.6046], ["O", "4e", 0.4623, 0.5885, 0.2519]], "relaxed_in": "r²SCAN+U (U = 1.7 eV on Mn)", "starting_structure": "a measured one from the Crystallography Open Database"}, "values": {"filled_shells": {"Cs 5p": {"electrons_per_atom": 6.0, "centre_eV": -6.62, "lower_mark_eV": -7.2, "upper_mark_eV": -5.2}, "Mn 3d": {"electrons_per_atom": 5.1, "centre_eV": -1.54, "lower_mark_eV": -4.4, "upper_mark_eV": -0.1}, "P 3p": {"electrons_per_atom": 1.1, "centre_eV": -6.39, "lower_mark_eV": -10.5, "upper_mark_eV": -2.8}, "O 2p": {"electrons_per_atom": 5.0, "centre_eV": -3.89, "lower_mark_eV": -7.7, "upper_mark_eV": -1.6}}, "shares_within_0.3_eV_of_the_valence_band_top_percent": {"Mn 3d": 64, "O 2p": 29, "P 3p": 1, "the rest": 6}, "shares_within_0.3_eV_of_the_conduction_band_bottom_percent": {"O 2p": 4, "P 3p": 1, "the rest": 96}, "shares_of_the_highest_filled_state_percent": {"Mn 3d": 61, "O 2p": 32, "P 3p": 1, "the rest": 5}, "shares_of_the_lowest_empty_state_percent": {"O 2p": 2, "the rest": 97}}, "ground_state": {"method": "r²SCAN+U", "program": "our DFT code", "energy_above_hull_meV_per_atom": 0, "magnetic_order": "antiferromagnetic"}, "notes_on_the_results": {"notes": ["What a shell has below the lowest energy that is counted, as in the 2s bands of N, O and F, is left out, so its count can be short. That limit may run through a band here, so the marks and centres of P 3p may depend on it.", "The highest energy at which Cs 5p holds most of the states is −6.42 eV, with no empty range between that and the next filled states.", "The rest of the states lies in shells that aren't named, such as most elements' outer s, or in no orbital, as between the atoms. At the conduction-band bottom it is so large that the named shells are a poor description. Most metals' empty p shells aren't projected on, so their neighbours' counts and shares take in part of that weight."]}, "run_times": {"this_property": ["Our DFT code, r²SCAN+U single point with density of states (76 atoms, 36 k-points, 175-point k-mesh for the density of states, spin-polarised): 27 min on 16 vCPUs (AMD EPYC)."]}}